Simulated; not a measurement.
{"formula": "Ca2BiMnO6", "space_group": "Cmc2_1", "property": "refractive index and optical absorption", "method": {"name": "r²SCAN+U by independent particles, moved to HSE06's gap, without excitons, local fields, phonons or spin–orbit coupling", "program": "dft", "known_error": "We have no test on magnets, and in our tests on 54 other crystals with direct gaps over 1.2 eV, it missed the refractive index measured below the gap by 3% on average."}, "notes": ["In a magnet one shift for all transitions is crude, and those within an ion's own shell, which colour many such crystals, are missing. If p, d or f levels of Bi form a band edge, spin–orbit coupling mixes them, which can brighten a weak or forbidden transition, though not one that parity forbids.", "The onsets share the error of HSE06's gap. In our tests on 44 magnetic insulators of 3d metals, HSE06 missed the measured gap, mostly an edge of absorption, by 0.7 eV on average, and was usually too wide.", "Coordinates of k are in the reciprocal axes of the conventional cell.", "The remaining notes are on the crystal's structure and ground state.", "In our tests on oxides, the gap in r²SCAN with a U missed measured ones by 0.5 eV on average, and was about as often too wide as too narrow.", "r²SCAN+U can choose the wrong magnetic order, or give one to a crystal that really has none."], "structure": {"cell": {"a": 8.851, "b": 11.848, "c": 5.533}, "sites": [["Ca", "8b", 0.196, 0.1057, 0], ["Bi", "4a", 0, 0.4088, 0.0123], ["Mn", "4a", 0, 0.1835, 0.4508], ["O", "4a", 0, 0.0531, 0.319], ["O", "4a", 0, 0.183, 0.7558], ["O", "8b", 0.1523, 0.4967, 0.7515], ["O", "8b", 0.1551, 0.2453, 0.3307]], "relaxed_in": "r²SCAN+U (U = 1.7 eV on Mn)", "starting_structure": "a calculated one from the Open Quantum Materials Database"}, "values": {"refractive_index_at_long_wavelengths": 2.05, "electronic_permittivity": 4.21, "refractive_index_at_589_nm": 2.13, "refractive_index_at_589_nm_by_polarisation": {"along a": 2.11, "along b": 2.09, "along c": 2.2}, "birefringence_at_long_wavelengths": 0.101, "birefringence_at_589_nm": 0.107, "abbe_number": 15, "onset_of_direct_absorption_at_1_per_μm_eV": 3.09, "onset_above_band_gap_eV": 0.09, "onset_of_direct_absorption_at_10_per_μm_eV": 3.51, "direct_absorption_at_589_nm_per_μm": 0, "efficiency_of_an_ideal_solar_cell_0.5_μm_thick_by_direct_absorption_percent": 3.5}, "ground_state": {"method": "r²SCAN+U", "program": "dft", "energy_above_hull_meV_per_atom": 44, "magnetic_order": "ferromagnetic"}, "notes_on_the_results": {"notes": ["Every transition is moved up by 1.14 eV, which makes the least direct gap 3.09 eV, as in HSE06. The band gap in HSE06 is 3.00 eV, and without phonons nothing is absorbed between the two.", "The transition across r²SCAN+U's least direct gap, at a point near k = (0.01, 0.98, 0.36), is weak: its Kane energy 2|p|²/m is 0.08 eV, as a mean over polarisations (0.00 along a, 0.25 along b and 0.00 along c). The first transition at that point whose mean Kane energy is 1 eV or more lies 2.99 eV higher.", "The polarisations' onsets lie close together: their spread, from where one reaches 1 per μm to where all do, is 0.05 eV.", "Up to 10 eV, the mean ε₂, smoothed, has peaks of 1.5 at 3.7 eV and 6.7 at 7.4 eV.", "Sunlight (AM1.5G) offers 1.9 mA/cm² above the band gap of 3.00 eV, of which a film 500 nm thick on a mirror, with no reflection at its front, absorbs 1.4 by direct transitions. With only the radiative loss of a perfect absorber with that gap, a film's efficiency would be 3.5%."]}, "run_times": {"this_property": ["HSE06 single point with band energies (20 atoms, 36 k-points, bands at 6 k-points, spin-polarised): 1.9 min on 16 vCPUs (AMD EPYC).", "r²SCAN+U single point with independent-particle optics, 2 runs (20 atoms, 256 k-points, spin-polarised): 1.7 min (1 k-point for the optics, 59 empty bands) and 19 min (92 empty bands) on 16 vCPUs (AMD EPYC).", "Together these used 5.9 vCPU-hours."]}}